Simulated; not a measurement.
{"formula": "SrFeRhO6", "space_group": "P312", "property": "infrared spectrum", "method": {"name": "r²SCAN+U (U = 2.5 eV on Fe), from the harmonic vibrations at Γ and the Born charges, with those charges from Berry phases, and with the electronic permittivity in HSE06", "program": "dft", "known_error": "In our tests of r²SCAN on 200 measured infrared and Raman lines of 41 crystals, half of the frequencies were within 1.6% and nine in ten within 7%, soft ones worst, but no intensity was compared with a measurement; none of those tests was on a magnet."}, "notes": ["In our tests HSE06's electronic permittivity was 5% below the measured one in MnO, and 7 to 25% below PBEsol+U's in four oxides.", "By symmetry, the optical modes are 3A1, seen in Raman spectra alone; 5A2, seen in infrared spectra alone; and 8E, seen in both Raman and infrared spectra.", "Only a few kinds of bond are examined in naming a mode's motion, so it may also stretch others.", "The magnetic order has less symmetry than the atoms, and the modes are averaged over its domains, so any splitting that it causes is left out.", "The lines are at their harmonic, transverse frequencies. Stability away from Γ wasn't calculated. Intensities are areas, averaged over directions and for a mole of the formula as it's written. A relative one has the largest as 100, and is null where symmetry forbids the line. Brackets give the direction of the field that is absorbed. Only the main shares of the kinetic energy are given.", "The remaining notes are on the crystal's structure and ground state.", "r²SCAN+U can choose the wrong magnetic order, or give one to a crystal that really has none."], "caution": "Some of these results are doubtful; see the notes after them.", "values": {"infrared_active_lines": 13, "strongest_line_cm-1": 490, "its_intensity_km_per_mol": 5976, "total_intensity_km_per_mol": 9602, "highest_polar_longitudinal_frequency_cm-1": 668, "lines": [{"frequency_cm-1": 122, "symmetry": "E (⊥ c)", "relative_intensity": 3, "raman_active": true, "kinetic_energy": "Sr 74%"}, {"frequency_cm-1": 129, "symmetry": "A2 (∥ c)", "relative_intensity": 2, "raman_active": false, "kinetic_energy": "Sr 55%, O 38%"}, {"frequency_cm-1": 211, "symmetry": "E (⊥ c)", "relative_intensity": 0, "raman_active": true, "kinetic_energy": "O 95%"}, {"frequency_cm-1": 217, "symmetry": "A2 (∥ c)", "relative_intensity": 0, "raman_active": false, "kinetic_energy": "Fe 55%, Rh 38%"}, {"frequency_cm-1": 239, "symmetry": "A2 (∥ c)", "relative_intensity": 2, "raman_active": false, "kinetic_energy": "O 67%, Sr 19%"}, {"frequency_cm-1": 295, "symmetry": "A1", "relative_intensity": null, "raman_active": true, "kinetic_energy": "O 100%"}, {"frequency_cm-1": 309, "symmetry": "E (⊥ c)", "relative_intensity": 8, "raman_active": true, "kinetic_energy": "O 85%"}, {"frequency_cm-1": 349, "symmetry": "E (⊥ c)", "relative_intensity": 1, "raman_active": true, "kinetic_energy": "Fe 50%, Rh 33%, O 17%"}, {"frequency_cm-1": 438, "symmetry": "E (⊥ c)", "relative_intensity": 15, "raman_active": true, "kinetic_energy": "O 98%", "motion": "stretches Fe–O and Rh–O"}, {"frequency_cm-1": 490, "symmetry": "E (⊥ c)", "relative_intensity": 100, "raman_active": true, "kinetic_energy": "O 77%", "motion": "stretches Fe–O"}, {"frequency_cm-1": 519, "symmetry": "A2 (∥ c)", "relative_intensity": 0, "raman_active": false, "kinetic_energy": "O 91%", "motion": "stretches Fe–O"}, {"frequency_cm-1": 519, "symmetry": "E (⊥ c)", "relative_intensity": 19, "raman_active": true, "kinetic_energy": "O 99%", "motion": "stretches Rh–O"}, {"frequency_cm-1": 561, "symmetry": "A1", "relative_intensity": null, "raman_active": true, "kinetic_energy": "O 100%", "motion": "stretches Fe–O"}, {"frequency_cm-1": 613, "symmetry": "A2 (∥ c)", "relative_intensity": 9, "raman_active": false, "kinetic_energy": "O 69%, Rh 18%", "motion": "stretches Rh–O"}, {"frequency_cm-1": 620, "symmetry": "E (⊥ c)", "relative_intensity": 0, "raman_active": true, "kinetic_energy": "O 90%", "motion": "stretches Rh–O and Fe–O"}, {"frequency_cm-1": 662, "symmetry": "A1", "relative_intensity": null, "raman_active": true, "kinetic_energy": "O 100%", "motion": "stretches Rh–O"}]}, "structure": {"cell": {"a": 5.058, "c": 5.317}, "sites": [["Sr", "1a", 0, 0, 0], ["Fe", "1d", "1/3", "2/3", 0.5], ["Rh", "1f", "2/3", "1/3", 0.5], ["O", "6l", 0.0121, 0.3897, 0.6983]], "relaxed_in": "r²SCAN+U (U = 2.5 eV on Fe)", "starting_structure": "a calculated one from the Alexandria database"}, "ground_state": {"method": "r²SCAN+U", "program": "dft", "energy_above_hull_meV_per_atom": 98, "magnetic_order": "antiferromagnetic"}, "notes_on_the_results": {"notes": ["Those differ slightly, which adds to the error of any difference between the runs, and can by itself fail a check.", "The Born charges, as means over directions and each element's atoms, are 2.90 for Sr, 5.02 for Fe, 4.53 for Rh and −2.08 for O. A line's dipole needn't follow from the mean Born charges, since their principal values run from 2.47 to 3.78 for Sr, from 1.27 to 6.89 for Fe, from 1.86 to 5.87 for Rh and from −3.96 to −0.54 for O.", "The remaining notes are on the crystal's structure and ground state.", "The crystal's relaxation began in space group C2 with 9 atoms in the primitive cell, and ended within 0.03 Å of the higher symmetry of space group P312.", "Against the structure on which the magnetic orders were first compared, the lowest one's relaxation strains the crystal by up to 1.6% and shifts atoms by up to 0.07 Å.", "The crystal has moments on Rh, which has no U, and in our tests on such compounds the gap in r²SCAN+U was typically a third of HSE06's.", "The ground state leaves out spin–orbit coupling, which is strong on Rh, and can change or remove the moments, and with them the order and any gap."]}, "run_times": {"this_property": ["r²SCAN+U finite-difference Γ-point phonons with their ground state (18 atoms, 180 k-points, spin-polarised): 6.2 min on 16 vCPUs (AMD EPYC).", "r²SCAN+U single point with Berry-phase polarisation (18 atoms, 256 k-points, spin-polarised): 2.9 min on 16 vCPUs (Intel Xeon).", "r²SCAN+U single point with Berry-phase polarisation, 30 runs (18 atoms, 256 k-points, spin-polarised): 18 s to 3.2 min each on 16 vCPUs, summing to 41 min.", "HSE06 single point (18 atoms, 30 k-points, spin-polarised): 23 min on 16 vCPUs (Intel Xeon).", "HSE06 DFPT permittivity and Born charges with their ground state (18 atoms, 30 k-points, further k-points of its own for the field's response, spin-polarised): 19 min on 32 vCPUs (Intel Xeon).", "Together these used 30 vCPU-hours."]}}